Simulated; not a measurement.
{"property": "migration barrier, by several methods", "host": "ZnSe", "host_structure": "zinc-blende", "defect": "interstitial Sb", "charge": 3, "unpaired_electrons": 0, "definition": "The highest point of the lowest path that was found on which the guest can travel without end in at least one direction, counted from the defect's lowest form (a form is a relaxed local minimum), at a fixed charge and spin. As for diffusion in equilibrium, the path needn't pass through that form, though a guest that starts there has to get out of it first. The guest may take a host atom's site while that atom stays beside it (within 3.3 Å for the lowest form, unless the path has a lower one, and about 4.7 Å on the way, or 0.3 Å more in the larger cell). It leaves out the energy to form the defect, and any trapping at others. That path is r²SCAN's, for travel in all three dimensions. A rough first look in r²SCAN tried the charges +3, +1, 0 and −1. This one was taken as the lowest of those over part of the gap. It needn't be the stable one at a given Fermi level.", "in_every_method": "The structures are r²SCAN's, in fixed supercells on the host's r²SCAN lattice, and the other methods' values are at those. A method shares the doubts of those that it builds on. There is no zero-point, thermal or spin–orbit term, and the two functionals have no added dispersion term. The values are for supercells with no spin polarisation, and a state with opposite moments on two parts of the defect can be lower. A charged cell has a uniform background, and no correction, which would nearly cancel in a barrier.", "check_against_measurements": "Only the two functionals were set against measurements of anything like this defect. The search can miss a lower form or path, which no later method would mend, and a measured barrier can include trapping or be along a harder direction.", "methods": [{"method": "r²SCAN", "program": "dft", "how": "Plane-wave PAW DFT, on the host's r²SCAN lattice, with the supercell fixed and all atoms free. Forms were relaxed from many starts and joined by climbing-image elastic bands, in r²SCAN at 420 eV, in 64 sites with 2×2×2 k-points. The search then went on from its low forms and hops in 128 sites with one mean-value k-point. In all it took 107 relaxations and 81 bands in r²SCAN. r²SCAN's barrier is from single points on the deciding structures, at 520 eV with 2×2×2 k-points. Those runs were made earlier, and aren't among the times below.", "known_error": "It missed 10 loosely measured barriers of interstitials, most in nitrides, by 0.43 eV on average (at worst 1.15 too low).", "barrier_eV": 0.32}, {"method": "HSE06", "program": "dft", "how": "r²SCAN's value, plus the change from r²SCAN to HSE06 in self-consistent single points, in 64 sites at 520 eV with 2×2×2 k-points.", "known_error": "With its own structures it did about as well as r²SCAN on those.", "barrier_eV": 0.33}, {"method": "RPA+ on r²SCAN's orbitals", "program": "dft", "how": "r²SCAN's value, plus the change from r²SCAN to exact exchange with random-phase correlation and a local short-range correction, evaluated once on r²SCAN's orbitals. That is for the whole cell of 64 sites at 500 eV, without the cores' correlation, at the one k-point (½, ½, 0).", "known_error": "It wasn't checked on this sort of defect, and was no nearer than r²SCAN to other guests' measured barriers. Another k-point moved its change by up to 0.24 eV in a test with a small gap, and by 0.03 or less in four others.", "barrier_eV": 0.35, "each_run_with_its_scf": ["31.5 minutes on 32 vCPUs, with 26 GiB", "31.1 minutes on 32 vCPUs, with 26 GiB"]}, {"method": "RPA+ on HSE06's orbitals", "program": "dft", "how": "HSE06's value, plus the change from HSE06 to exact exchange with random-phase correlation and a local short-range correction, evaluated once on HSE06's orbitals. That is for the whole cell of 64 sites at 500 eV, without the cores' correlation, at the one k-point (½, ½, 0).", "known_error": "It wasn't checked on this sort of defect, and was no nearer than r²SCAN to other guests' measured barriers. Other k-points moved its change by up to 0.05 eV in five hops in Si and Ge.", "barrier_eV": 0.35, "each_run_with_its_scf": ["35.7 minutes on 32 vCPUs, with 33 GiB", "45.8 minutes on 32 vCPUs, with 33 GiB"]}, {"method": "CCSD(T) embedded in RPA+", "program": "dft", "how": "The value in RPA+ on HSE06's orbitals, plus the change when coupled cluster with singles, doubles and perturbative triples replaces it for a region around the defect, in the same cell and at the same k-point. It keeps about 8 to 11 virtual natural orbitals for each occupied one, with an MP2 correction for more. The rest of the crystal stays in RPA+.", "known_error": "It wasn't checked on this sort of defect, and was no nearer than r²SCAN to other guests' measured barriers. A larger region or more virtual orbitals moved it by up to 0.03 eV in five simple closed-shell hops.", "why_null": "It wasn't run, since a region of whole shells, with all the nearest neighbours of the atoms that change, would have over about 48 occupied orbitals, the limit that was set for these machines' memory.", "barrier_eV": null}], "structures": {"about": "r²SCAN's places in the smaller cell, in Å, of the atoms near the change, at the minimum and then at the saddle, where like atoms are paired by nearness. The saddle needn't lie beside the minimum, so the arrows needn't show a single hop, and an atom's periodic image may be nearer to the guest than the place that is shown.", "unit_cell_ang": [[5.666, 0.0, 0.0], [0.0, 5.666, 0.0], [0.0, 0.0, 5.666]], "supercell_ang": [[0.0, -11.332, 0.0], [-11.332, 0.0, 0.0], [0.0, 0.0, -11.332]], "atoms": ["Sb 0.00 0.00 0.00 → -0.25 0.08 0.18", "Zn 3.55 -0.95 -0.95 → 2.30 -0.69 -1.31", "Se 2.24 -2.35 -2.35 → 2.46 -2.56 -2.56", "Se 2.54 0.60 0.60 → 2.48 0.62 0.60", "Se 5.13 0.43 -2.39 → 5.10 0.44 -2.37", "Se 5.13 -2.38 0.43 → 5.14 -2.37 0.46", "Se -0.59 -2.49 0.55 → -0.62 -2.48 0.57", "Se -0.59 0.55 -2.49 → -0.52 0.50 -2.43", "Zn -2.08 -1.03 2.00 → -2.16 -1.07 2.08", "Zn 3.67 -1.06 -3.90 → 3.81 -0.99 -3.94", "Zn 3.67 -3.90 -1.06 → 3.80 -3.86 -0.94", "Zn -2.08 2.00 -1.03 → -2.10 2.05 -1.05", "Zn 3.86 2.09 -1.05 → 3.87 2.08 -1.04", "Zn 3.86 -1.05 2.09 → 3.84 -1.04 2.00", "Zn 6.64 -0.94 -0.95 → 6.54 -0.96 -0.96", "Zn 0.64 2.21 2.21 → 0.63 2.23 2.22", "Se -3.34 0.48 0.48 → -3.35 0.46 0.46", "Se -0.57 0.44 3.34 → -0.59 0.45 3.36"]}, "run_times": ["r²SCAN single point, in the DFT code, 2 runs (65 atoms): 34 to 42 s each on 16 vCPUs (Intel Xeon).", "HSE06 single point, in the DFT code, 2 runs (65 atoms): 211 to 324 s each on 16 vCPUs (AMD EPYC, Intel Xeon).", "RPA+ single point on r²SCAN's orbitals, in the DFT code, 2 runs (65 atoms): 1,866 to 1,890 s each on 32 vCPUs (AMD EPYC).", "RPA+ single point on HSE06's orbitals, in the DFT code, 2 runs (65 atoms): 2,142 to 2,748 s each on 32 vCPUs (AMD EPYC)."]}